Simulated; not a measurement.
{"formula": "BaYZn3GaO7", "space_group": "P6_3mc", "property": "electronic permittivity and Born charges", "method": {"name": "HSE06 perturbation theory, with the ions held, on the structure from r²SCAN", "program": "dft", "known_error": "In our tests of HSE06 on 19 crystals without moments, the electronic permittivity was typically 2% from the measured one, and at worst 35% too low."}, "notes": ["The indices and the reflectance, at normal incidence, hold well below the gap and above the vibrations, and the polarisability is by Clausius and Mossotti's relation. A single permittivity is a mean over directions, and the single index and the reflectance follow from the mean electronic permittivity. The principal indices are listed lowest first, and the birefringence is their spread.", "Tensors have x along a and y in the plane of a and b, and a Born tensor is that of the atom at its site's listed position, with a row for each direction of the field. An element's sites are numbered in the structure's order.", "The remaining notes are on the crystal's structure and ground state.", "The gap in r²SCAN is typically 20 to 30% too narrow, by our tests."], "caution": "Some of these results are doubtful; see the notes after them.", "structure": {"cell": {"a": 6.336, "c": 10.304}, "sites": [["Ba", "2b", "1/3", "2/3", 0], ["Y", "2b", "1/3", "2/3", 0.3488], ["Zn", "6c", 0.1708, 0.8292, 0.6643], ["Ga", "2a", 0, 0, 0.4137], ["O", "2a", 0, 0, 0.2326], ["O", "6c", 0.1588, 0.8412, 0.4719], ["O", "6c", 0.4929, 0.5071, 0.2144]], "relaxed_in": "r²SCAN", "starting_structure": "a calculated one from the Materials Project"}, "values": {"electronic_permittivity": 3.53, "refractive_index": 1.88, "principal_refractive_indices": [1.877, 1.877, 1.88], "birefringence": 0.003, "reflectance_below_the_gap": 0.093, "electronic_polarisability_Å3_per_formula_unit": 19.6, "electronic_permittivity_tensor": [[3.52, 0, 0], [0, 3.52, 0], [0, 0, 3.54]], "born_charges_e": [{"site": "Ba", "mean": 2.71, "tensor": [[2.66, 0, 0], [0, 2.66, 0], [0, 0, 2.79]]}, {"site": "Y", "mean": 3.84, "tensor": [[3.81, 0, 0], [0, 3.81, 0], [0, 0, 3.91]]}, {"site": "Zn", "mean": 2.0, "tensor": [[2.01, 0.08, 0.03], [0.08, 2.1, -0.02], [-0.04, 0.02, 1.91]]}, {"site": "Ga", "mean": 2.71, "tensor": [[2.64, 0, 0], [0, 2.64, 0], [0, 0, 2.85]]}, {"site": "O1", "mean": -2.12, "tensor": [[-2.02, 0, 0], [0, -2.02, 0], [0, 0, -2.32]]}, {"site": "O2", "mean": -2.18, "tensor": [[-2.34, 0.37, 0.07], [0.37, -1.91, -0.04], [0.1, -0.06, -2.28]]}, {"site": "O3", "mean": -2.21, "tensor": [[-2.36, 0.13, 0.31], [0.13, -2.22, -0.18], [0.29, -0.17, -2.04]]}]}, "ground_state": {"method": "r²SCAN", "program": "dft", "energy_above_hull_meV_per_atom": 0, "magnetic_order": "none"}, "notes_on_the_results": {"notes": ["The structure's stability wasn't tested in HSE06. In r²SCAN a vibration at Γ is imaginary, at 63i cm⁻¹."]}, "run_times": {"this_property": ["HSE06 single point (26 atoms, 18 k-points): 34 s on 16 vCPUs (AMD EPYC).", "HSE06 DFPT permittivity and Born charges with their ground state (26 atoms, 18 k-points): 3.8 min on 32 vCPUs (AMD EPYC).", "Together these used 2.2 vCPU-hours."]}}